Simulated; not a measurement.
{"formula": "Ag5Sb3", "space_group": "Cmmm", "property": "plasma frequency and Fermi velocity", "method": {"name": "r²SCAN", "program": "The DFT code and BoltzTraP2 26.3.1", "known_error": "In our tests on 28 metals, its plasma frequencies missed the measured ones by 13% in the median and were mostly too high, most of all in the magnets Fe and FeSn, at 1.7 and 2.6 times the measured."}, "notes": ["BoltzTraP2 interpolated the bands from 1402 irreducible k-points. The sums over the Fermi surface are at 300 K, without spin–orbit coupling. The plasma frequency is Drude's, unscreened. All electrons are taken to have one mean free path λ, which isn't calculated. Correlations that make electrons heavier are left out."], "values": {"plasma_frequency_eV": 5.71, "rms_fermi_velocity_1e5_m_per_s": 9.05, "resistivity_times_mean_free_path_1e-16_ohm_m2": 14.4, "lowest_plasma_frequency_eV": 4.99, "highest_plasma_frequency_eV": 6.32, "resistivity_times_mean_free_path_along_best_axis_1e-16_ohm_m2": 11.6, "resistivity_times_mean_free_path_along_worst_axis_1e-16_ohm_m2": 19.6}, "structure": {"cell": {"a": 8.681, "b": 9.024, "c": 4.299}, "sites": [["Ag", "2a", 0, 0, 0], ["Ag", "4e", 0.25, 0.25, 0], ["Ag", "4h", 0.2466, 0, 0.5], ["Sb", "2b", 0.5, 0, 0], ["Sb", "4j", 0, 0.2266, 0.5]], "relaxed_in": "r²SCAN", "starting_structure": "a calculated one from the Alexandria database"}, "ground_state": {"method": "r²SCAN", "program": "dft", "energy_above_hull_meV_per_atom": 145, "magnetic_order": "none"}, "notes_on_the_results": {"notes": ["The plasma frequency is 6.32 eV along b, 5.75 along c and 4.99 along a, with a root mean square of 5.71. On their own k-mesh, these sums have 0.32 states per eV and atom at the Fermi level.", "The resistivity times λ is 11.6 × 10⁻¹⁶ Ω m² along b, 14.1 along c and 19.6 along a, with a harmonic mean of 14.4."]}, "run_times": {"this_property": ["r²SCAN single point with band energies (8 atoms, 300 k-points, bands at 84 k-points): 34 s on 4 vCPUs (Intel Xeon).", "r²SCAN single point with band energies, 7 runs (8 atoms, 300 k-points): from 9 s (bands at 215 k-points) to 23 s (bands at 540 k-points) on 16 vCPUs, summing to 1.9 min.", "BoltzTraP2, band interpolation and Boltzmann transport, 4 runs (8 atoms, 6 bands): from 10 s (540 irreducible k-points) to 17 s (1,402 irreducible k-points) on 4 vCPUs (AMD EPYC), summing to 54 s.", "Together these used 36 vCPU-minutes."]}}